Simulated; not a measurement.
{"formula": "Mn3RhS6", "space_group": "R-3", "property": "band gap", "method": {"name": "HSE06, without phonons or spin–orbit coupling", "program": "dft", "known_error": "In our tests HSE06 left no gap in two magnets that are measured to have one of about 1 eV or more."}, "notes": ["The calculation keeps the crystal's symmetry, so it could miss a gap that needs orbitals or charges to order, or atoms to pair.", "The remaining notes are on the crystal's structure and ground state.", "Without a U, r²SCAN can turn an insulating sulfide or selenide with moments into a metal, as r²SCAN did GaV₄S₈ in our tests, though most such metals had no gap in HSE06 either.", "r²SCAN can give a metal moments that are too large, or that the real one lacks, and can choose the wrong order."], "caution": "The crystal's structure or ground state is in some doubt; see the notes after the results.", "values": {"band_gap_eV": 0.0}, "structure": {"cell": {"a": 6.02, "c": 16.695}, "sites": [["Mn", "3a", 0, 0, 0], ["Mn", "6c", 0, 0, 0.3256], ["Rh", "3b", 0, 0, 0.5], ["S", "18f", -0.0129, 0.3363, 0.7473]], "relaxed_in": "r²SCAN", "starting_structure": "a calculated one from the Alexandria database"}, "ground_state": {"method": "r²SCAN", "program": "dft", "energy_above_hull_meV_per_atom": 85, "band_gap_eV": 0.0, "magnetic_order": "antiferromagnetic", "kind_of_order_is_decided_in_this_method": false}, "notes_on_the_results": {"notes": ["The remaining notes are on the crystal's structure and ground state.", "The magnetic order is undecided, since the lowest states are too close to rank with confidence.", "In its magnetic order, a distortion strains the crystal by up to 1.5%, which is averaged out in the structure that is given."]}, "run_times": {"this_property": ["HSE06 single point with band energies, 2 runs (20 atoms, 60 k-points, bands at 15 k-points, spin-polarised): 16 to 19 min each on 32 vCPUs (AMD EPYC).", "PBEsol+U single point, 2 runs (20 atoms, 12 k-points, spin-polarised): 13 to 15 s each on 4 vCPUs (AMD EPYC).", "PBEsol+U search for the lowest filling of the orbitals (20 atoms, 12 k-points, spin-polarised, light settings): 27 s on 4 vCPUs (AMD EPYC).", "Together these used 18 vCPU-hours."]}}